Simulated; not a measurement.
{"formula": "Mg3In2", "space_group": "R-3m", "property": "orbital make-up of the electronic states", "method": {"name": "r²SCAN, with Löwdin's projections of the states", "program": "our DFT code", "known_error": "In our tests on 61 crystals, our DFT code and VASP agreed within 0.05 eV on a centre and 1 point on a share nine times in ten, but another choice of orbitals often changes a share by 10 to 60% of itself, and typically moves a centre by 0.1 eV, or by 0.3 for an early metal's d and 0.7 for a metal's p."}, "notes": ["Our DFT code projects the states on free atoms' orbitals, made orthogonal by Löwdin's method, and our own script averages over energy, so counts and shares are approximate.", "A shell's centre is the mean energy of the middle 80% of its filled states, over all its element's atoms, and its marks are the means around their 10% and 90% points. Its count includes its share of the bonds, so a formally empty shell has one too.", "Energies are from the Fermi level, and states are counted down to −17 eV. A shell may have gaps between its marks, so its centre is a mean and needn't be a level. Weight in a distant band can pull a mark far out, and the centre too.", "Densities of states are of both spins, and are converged to about 5%, except beside narrow peaks and in dips. Those at the Fermi level are averaged over about 0.1 eV, so beside a steep edge they take in its tail.", "These states are calculated without spin–orbit coupling, which would split In 5p."], "caution": "Some of these results are doubtful; see the notes after them.", "values": {"filled_shells": {"In 5s": {"electrons_per_atom": 1.5, "centre_eV": -5.11, "lower_mark_eV": -8.4, "upper_mark_eV": -1.3}, "In 5p": {"electrons_per_atom": 2.7, "centre_eV": -2.95, "lower_mark_eV": -6.8, "upper_mark_eV": -0.6}}, "states_at_the_fermi_level_per_eV_per_atom": 0.37, "mean_states_per_eV_per_atom_in_ranges_from_the_fermi_level": {"−1.5 to 0 eV": 0.39, "−0.3 to 0 eV": 0.38, "0 to 0.3 eV": 0.35, "0 to 1.5 eV": 0.39}, "shares_at_the_fermi_level_percent": {"In 5p": 48, "In 5s": 11, "the rest": 41}, "states_at_the_fermi_level_per_eV_per_atom_of_its_element": {"In 5s": 0.1, "In 5p": 0.45}}, "structure": {"cell": {"a": 3.314, "c": 36.687}, "sites": [["Mg", "3a", 0, 0, 0], ["Mg", "6c", 0, 0, 0.2009], ["In", "6c", 0, 0, 0.3992]], "relaxed_in": "r²SCAN", "starting_structure": "a calculated one from the Alexandria database"}, "ground_state": {"method": "r²SCAN", "program": "our DFT code", "energy_above_hull_meV_per_atom": 53, "magnetic_order": "none"}, "notes_on_the_results": {"notes": ["Within 1.5 eV of the Fermi level the density of states, per eV and atom and averaged over about 0.1 eV, is highest (0.47) at +1.35 eV. Within 1.5 eV of the Fermi level it is lowest (0.34) at +0.15 eV.", "The rest of the states lies in shells that aren't named, such as most elements' outer s, or in no orbital, as between the atoms. At the Fermi level it is so large that the named shells are a poor description. Most metals' empty p shells aren't projected on, so their neighbours' counts and shares take in part of that weight."]}, "run_times": {"this_property": ["Our DFT code, r²SCAN single point with density of states (5 atoms, 12×12×12 k-mesh, 23×23×23 k-mesh for the density of states): 23 s on 16 vCPUs (AMD EPYC)."]}}